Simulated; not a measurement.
{"material": "amorphous P₀.₆Zr₀.₄O₂.₃ on monolayer WS₂", "family": "amorphous insulators on monolayer channels", "design": {"channel": "WS2", "host": "P", "guest": "Zr", "share": 0.4, "nitrogen": 0}, "what": "one periodic stack of amorphous P₀.₆Zr₀.₄O₂.₃ and monolayer WS₂, with two interfaces", "formula": "W12Zr15H8O89P22S24", "method": "A stack is periodic, with one perfect trigonal prismatic sheet of 12 formula units between the two faces of a film of the insulator. The film was melted and quenched alone by the learned potential PET-MAD, with every mass set to 25 u, and four hydrogens on each face, which extra anions balance (two H₂O in an oxide). Restraints kept it within 21 Å, the anions apart, and each hydrogen on an anion near its face. That potential, with D3's dispersion, laid the sheet on the film and set the stack's height. Then r²SCAN+rVV10 relaxed its atoms for up to about eight steps at Γ, and r²SCAN at one other k-point lined up the sheet and the film's middle by the potentials at their atoms. The insulator's edges are medians over 6 cells of the glass alone, which PET-MAD quenched and r²SCAN relaxed. They are from PBE0 with 1/ε∞ of exact exchange, in one snapshot of PET-MAD's zero-point and 300 K vibrations. The sheet is cut from the 2H crystal, as r²SCAN+rVV10 relaxes that. Its edges are the free sheet's in HSE06, each moved as spin–orbit coupling moves r²SCAN's. The code is our DFT code, but for the crystal, the spin–orbit shifts and the glass's ε∞, which are VASP's.", "check_against_measurements": {"summary": "This method failed its check, against 20 barriers for holes by photoemission on MoS₂ and WS₂ of one or more layers. A change of insulator was 1.31 eV off (root mean square), where 0.5 was allowed and predicting no change gives 1.28. The values were 1.0 eV off, and the worst, one each of TiO₂ and ZnO, 2.5 eV. Three changes of channel on silica were 0.95 eV off, against 0.57. Six conduction edges by internal photoemission were from 0.4 eV too low to 1.4 eV too high. These figures are from before hydrogen was tethered to the anions in the melt. The channel's gap, which the barrier for electrons subtracts, is unchecked, as are the density, the permittivity and the bonds.", "properties": {}}, "caveats": ["The barriers rest on the dipoles of the film's faces, which the potential and the assumed amount of hydrogen set, and the standard errors leave that out. The potential feels no long-range field, and nothing keeps a film unpolarised. So a stack's barriers are for the film's middle, between faces whose own can differ by 2 eV. An insulator that is grown on a sheet may meet it quite differently, and its screening of the sheet's gap isn't included.", "A stack has a gap if r²SCAN gives it over 0.3 eV at its one k-point. The others are averaged in, and the mean is unsound if they are the majority.", "By our own rule, a cell is partly crystallised if its cations' strongest Bragg peak is over half a perfect crystal's. Glassy ones have 0.15 to 0.4 of it, and some lie between.", "The hybrid's gaps of these glasses can miss those of real films by about 2 eV either way. Silica's is 9.9 eV against a measured 8.9 (Afanas'ev and Stesmans, 2000).", "The quick quench leaves defects in some films, such as molecules of water, or silicon with under four anions."], "this_stack": {"electron_barrier_ev": 0.644, "hole_barrier_ev": 4.848, "r2scan_gap_at_one_k_point_ev": 1.618}, "mean_of_all_stacks": {"electron_barrier_ev": 1.381, "hole_barrier_ev": 4.11, "percent_with_a_gap": 100.0}, "partly_crystallised": false, "strongest_bragg_peak_of_the_cations": 0.279, "closest_pair_across_without_hydrogen": {"atoms": "S–O", "angstrom": 2.88}, "hydrogens_on_no_anion": 0, "oxygens_with_two_or_more_hydrogens": 1, "quench_ps": 14.4, "structure_from_learned_potential": {"lattice_angstrom": [[10.97, 0.0, 0.0], [-5.485, 9.5, 0.0], [0.0, 0.0, 26.871]], "sites_fractional": [["W", 0.1462, 0.6376, 0.0605], ["S", 0.8118, 0.3037, 0.0031], ["S", 0.8123, 0.3042, 0.1185], ["W", 0.3127, 0.9713, 0.0598], ["S", 0.9797, 0.638, 0.0025], ["S", 0.9802, 0.6384, 0.1187], ["W", 0.1461, 0.1385, 0.0602], ["S", 0.8131, 0.8047, 0.0018], ["S", 0.8129, 0.8047, 0.1181], ["W", 0.312, 0.4713, 0.0603], ["S", 0.9793, 0.1383, 0.002], ["S", 0.979, 0.1383, 0.1184], ["W", 0.4791, 0.8048, 0.06], ["S", 0.1456, 0.4716, 0.002], ["S", 0.1455, 0.4711, 0.1185], ["W", 0.4797, 0.3052, 0.0602], ["S", 0.1461, 0.9716, 0.002], ["S", 0.1472, 0.9721, 0.1182], ["W", 0.6468, 0.6383, 0.06], ["S", 0.3131, 0.3053, 0.002], ["S", 0.3131, 0.3053, 0.1183], ["W", 0.8132, 0.9713, 0.0602], ["S", 0.4795, 0.638, 0.0021], ["S", 0.4799, 0.639, 0.1182], ["W", 0.6455, 0.1378, 0.0601], ["S", 0.3122, 0.8041, 0.002], ["S", 0.3129, 0.8053, 0.1183], ["W", 0.813, 0.4714, 0.0606], ["S", 0.4798, 0.139, 0.0017], ["S", 0.4791, 0.1376, 0.1174], ["W", 0.9797, 0.8049, 0.0603], ["S", 0.6469, 0.4714, 0.0021], ["S", 0.6467, 0.4723, 0.1182], ["W", 0.9796, 0.3048, 0.0603], ["S", 0.6467, 0.9716, 0.0019], ["S", 0.6453, 0.9718, 0.1175], ["P", 0.5491, 0.6887, 0.8007], ["O", 0.3006, 0.1273, 0.6314], ["O", 0.3946, 0.8296, 0.498], ["O", 0.9275, 0.4395, 0.9143], ["O", 0.7971, 0.6017, 0.8908], ["P", 0.4581, 0.1871, 0.2551], ["O", 0.1398, 0.5947, 0.8589], ["O", 0.3083, 0.3928, 0.5948], ["O", 0.5916, 0.7957, 0.4332], ["O", 0.6613, 0.0885, 0.8308], ["O", 0.0616, 0.7903, 0.3859], ["P", 0.3959, 0.3805, 0.3908], ["O", 0.2663, 0.4415, 0.689], ["P", 0.0513, 0.8661, 0.5634], ["O", 0.5658, 0.711, 0.745], ["P", 0.9966, 0.7613, 0.7478], ["O", 0.7082, 0.9947, 0.7483], ["O", 0.9328, 0.5068, 0.4209], ["P", 0.3728, 0.7635, 0.3326], ["Zr", 0.1585, 0.2017, 0.2974], ["O", 0.4218, 0.0692, 0.4858], ["O", 0.2235, 0.3252, 0.8163], ["Zr", 0.8538, 0.6373, 0.3985], ["O", 0.9995, 0.714, 0.6943], ["O", 0.861, 0.4533, 0.2238], ["P", 0.6452, 0.5275, 0.3206], ["O", 0.95, 0.3625, 0.4908], ["O", 0.4152, 0.5133, 0.4146], ["O", 0.8049, 0.2585, 0.3563], ["O", 0.1203, 0.8089, 0.5985], ["O", 0.7852, 0.5319, 0.6103], ["Zr", 0.4309, 0.0576, 0.6444], ["O", 0.1216, 0.4595, 0.7732], ["O", 0.6359, 0.8445, 0.8256], ["O", 0.9975, 0.0922, 0.2457], ["O", 0.4102, 0.038, 0.2353], ["O", 0.7186, 0.7299, 0.5834], ["O", 0.5293, 0.8032, 0.3297], ["P", 0.1662, 0.5101, 0.271], ["Zr", 0.7292, 0.5795, 0.5321], ["O", 0.0913, 0.0038, 0.3361], ["O", 0.6044, 0.6004, 0.8227], ["Zr", 0.25, 0.2638, 0.6562], ["O", 0.6171, 0.0142, 0.6495], ["O", 0.3732, 0.5547, 0.5185], ["Zr", 0.2816, 0.1334, 0.4775], ["O", 0.5898, 0.2415, 0.2871], ["P", 0.8096, 0.8708, 0.6074], ["Zr", 0.2412, 0.6738, 0.7932], ["O", 0.7698, 0.4997, 0.3334], ["O", 0.0476, 0.1445, 0.6757], ["P", 0.9001, 0.2063, 0.3745], ["Zr", 0.6951, 0.0962, 0.5829], ["Zr", 0.5162, 0.8532, 0.6995], ["O", 0.014, 0.3252, 0.411], ["O", 0.7582, 0.9383, 0.212], ["O", 0.9393, 0.7499, 0.5318], ["O", 0.6312, 0.4189, 0.6833], ["O", 0.123, 0.7688, 0.7758], ["P", 0.3684, 0.4267, 0.5415], ["O", 0.8162, 0.0682, 0.4022], ["P", 0.0523, 0.9263, 0.3844], ["Zr", 0.018, 0.6138, 0.6335], ["O", 0.5, 0.2875, 0.2085], ["O", 0.3042, 0.6666, 0.723], ["P", 0.5254, 0.3061, 0.7248], ["O", 0.29, 0.6091, 0.3091], ["P", 0.2946, 0.5845, 0.6744], ["Zr", 0.3936, 0.6734, 0.4507], ["O", 0.7941, 0.985, 0.5806], ["O", 0.17, 0.58, 0.2236], ["O", 0.7707, 0.4143, 0.5235], ["O", 0.6095, 0.5278, 0.2682], ["Zr", 0.8115, 0.3401, 0.2838], ["O", 0.59, 0.3607, 0.7747], ["O", 0.0104, 0.3289, 0.8507], ["O", 0.2727, 0.2907, 0.5116], ["P", 0.4742, 0.9817, 0.513], ["O", 0.8122, 0.1641, 0.255], ["O", 0.9719, 0.9188, 0.6005], ["O", 0.2599, 0.303, 0.3628], ["P", 0.6206, 0.9675, 0.7983], ["O", 0.3414, 0.8635, 0.3064], ["O", 0.6354, 0.0517, 0.509], ["O", 0.7903, 0.8804, 0.664], ["O", 0.5164, 0.1676, 0.7112], ["O", 0.5198, 0.4486, 0.5423], ["P", 0.7276, 0.4002, 0.644], ["P", 0.0213, 0.4489, 0.4415], ["O", 0.7446, 0.6016, 0.4594], ["O", 0.1378, 0.0247, 0.4276], ["O", 0.8926, 0.8596, 0.3986], ["O", 0.3861, 0.3006, 0.7162], ["O", 0.3341, 0.7397, 0.3883], ["O", 0.4649, 0.8878, 0.7781], ["O", 0.0055, 0.9081, 0.7454], ["O", 0.4105, 0.2833, 0.4283], ["P", 0.9901, 0.4633, 0.8643], ["Zr", 0.7043, 0.8636, 0.3725], ["Zr", 0.916, 0.0207, 0.7231], ["O", 0.6978, 0.6638, 0.3526], ["P", 0.0863, 0.3252, 0.8011], ["P", 0.8994, 0.4053, 0.5385], ["O", 0.9944, 0.1867, 0.7748], ["O", 0.3355, 0.1915, 0.2802], ["O", 0.7924, 0.9543, 0.3035], ["O", 0.5183, 0.4123, 0.3526], ["Zr", 0.7366, 0.513, 0.8262], ["O", 0.3956, 0.6297, 0.8182], ["O", 0.8689, 0.2833, 0.5733], ["O", 0.8618, 0.417, 0.6672], ["O", 0.8578, 0.6623, 0.7729], ["O", 0.1719, 0.5748, 0.644], ["O", 0.462, 0.0009, 0.5709], ["O", 0.646, 0.3103, 0.8698], ["O", 0.1565, 0.9909, 0.5339], ["O", 0.1959, 0.3854, 0.2665], ["O", 0.3581, 0.8887, 0.6813], ["O", 0.0132, 0.5405, 0.5609], ["O", 0.4367, 0.6828, 0.6499], ["O", 0.9002, 0.4702, 0.822], ["O", 0.636, 0.2585, 0.6176], ["O", 0.0267, 0.4563, 0.3003], ["P", 0.8425, 0.0417, 0.2564], ["O", 0.1688, 0.5518, 0.4537], ["O", 0.9959, 0.1993, 0.3362], ["H", 0.6683, 0.8629, 0.2232], ["H", 0.5441, 0.385, 0.221], ["H", 0.3818, 0.9623, 0.263], ["H", 0.9594, 0.5145, 0.2148], ["H", 0.6377, 0.2275, 0.8522], ["H", 0.8514, 0.5821, 0.9145], ["H", 0.7116, 0.3266, 0.8969], ["H", 0.302, 0.4202, 0.8218]]}, "structure_after_r2scan": {"lattice_angstrom": [[10.97, 0.0, 0.0], [-5.485, 9.5, 0.0], [0.0, 0.0, 26.871]], "sites_fractional": [["W", 0.0996, 0.6066, 0.0556], ["S", 0.7634, 0.2714, 0.9976], ["S", 0.7648, 0.2729, 0.1141], ["W", 0.2649, 0.9393, 0.0551], ["S", 0.9325, 0.6078, 0.998], ["S", 0.9324, 0.607, 0.1137], ["W", 0.0991, 0.107, 0.0553], ["S", 0.7659, 0.7744, 0.9967], ["S", 0.7649, 0.7733, 0.1137], ["W", 0.2657, 0.4399, 0.0559], ["S", 0.9323, 0.1073, 0.9969], ["S", 0.9327, 0.1074, 0.1136], ["W", 0.4316, 0.7731, 0.0553], ["S", 0.1004, 0.4399, 0.9975], ["S", 0.0985, 0.4398, 0.1143], ["W", 0.4322, 0.2733, 0.0553], ["S", 0.0982, 0.94, 0.9969], ["S", 0.0991, 0.9405, 0.1138], ["W", 0.5992, 0.6075, 0.0549], ["S", 0.2656, 0.2738, 0.9971], ["S", 0.2659, 0.2729, 0.114], ["W", 0.7656, 0.9404, 0.0554], ["S", 0.4313, 0.6062, 0.9969], ["S", 0.4329, 0.6073, 0.1138], ["W", 0.5978, 0.106, 0.0556], ["S", 0.2652, 0.7727, 0.9967], ["S", 0.2656, 0.7736, 0.1139], ["W", 0.7652, 0.4396, 0.0555], ["S", 0.4319, 0.1063, 0.9968], ["S", 0.4306, 0.1054, 0.1133], ["W", 0.932, 0.7743, 0.0556], ["S", 0.599, 0.4401, 0.9967], ["S", 0.5994, 0.4418, 0.113], ["W", 0.9322, 0.2737, 0.0554], ["S", 0.5986, 0.94, 0.997], ["S", 0.598, 0.9393, 0.1137], ["P", 0.5687, 0.7087, 0.8035], ["O", 0.3179, 0.14, 0.6332], ["O", 0.413, 0.8385, 0.501], ["O", 0.9247, 0.4283, 0.9126], ["O", 0.8364, 0.6292, 0.8873], ["P", 0.4626, 0.1881, 0.2548], ["O", 0.1413, 0.5921, 0.8591], ["O", 0.3271, 0.4036, 0.5963], ["O", 0.6066, 0.7956, 0.4347], ["O", 0.6906, 0.1143, 0.829], ["O", 0.0727, 0.793, 0.3853], ["P", 0.4029, 0.3848, 0.3913], ["O", 0.2795, 0.4518, 0.691], ["P", 0.0645, 0.8765, 0.5645], ["O", 0.5827, 0.7259, 0.7474], ["P", 0.0161, 0.7733, 0.7492], ["O", 0.7328, 0.0107, 0.7478], ["O", 0.9458, 0.5102, 0.4222], ["P", 0.3777, 0.7714, 0.3376], ["Zr", 0.1657, 0.2081, 0.2976], ["O", 0.4315, 0.0749, 0.4882], ["O", 0.2409, 0.3308, 0.8204], ["Zr", 0.8658, 0.6395, 0.3978], ["O", 0.0215, 0.7257, 0.6958], ["O", 0.868, 0.4538, 0.2267], ["P", 0.6525, 0.5275, 0.321], ["O", 0.9719, 0.3738, 0.4931], ["O", 0.4257, 0.5191, 0.4149], ["O", 0.8053, 0.255, 0.358], ["O", 0.1346, 0.8199, 0.5992], ["O", 0.8023, 0.5448, 0.611], ["Zr", 0.4486, 0.0709, 0.6462], ["O", 0.1432, 0.4665, 0.7748], ["O", 0.6589, 0.8664, 0.8263], ["O", 0.0049, 0.0972, 0.2468], ["O", 0.4112, 0.0367, 0.2376], ["O", 0.7311, 0.7392, 0.5834], ["O", 0.5318, 0.8032, 0.3319], ["P", 0.1685, 0.5172, 0.2781], ["Zr", 0.7454, 0.5896, 0.5321], ["O", 0.1036, 0.0094, 0.3367], ["O", 0.6224, 0.6191, 0.8253], ["Zr", 0.2658, 0.2756, 0.6574], ["O", 0.6355, 0.0292, 0.6511], ["O", 0.3873, 0.5628, 0.5201], ["Zr", 0.2924, 0.1397, 0.4776], ["O", 0.5916, 0.2429, 0.2885], ["P", 0.8216, 0.879, 0.6083], ["Zr", 0.2527, 0.6788, 0.797], ["O", 0.7746, 0.4968, 0.3354], ["O", 0.062, 0.1523, 0.6745], ["P", 0.9016, 0.2029, 0.3749], ["Zr", 0.7127, 0.1094, 0.5843], ["Zr", 0.5353, 0.8662, 0.7013], ["O", 0.0136, 0.318, 0.4131], ["O", 0.7715, 0.9454, 0.2102], ["O", 0.9543, 0.7606, 0.5322], ["O", 0.6479, 0.4333, 0.6841], ["O", 0.141, 0.781, 0.7779], ["P", 0.3842, 0.4351, 0.5425], ["O", 0.8188, 0.0638, 0.4024], ["P", 0.0629, 0.9292, 0.3843], ["Zr", 0.0357, 0.6258, 0.6349], ["O", 0.508, 0.2803, 0.2065], ["O", 0.3205, 0.6791, 0.7259], ["P", 0.5426, 0.3213, 0.7259], ["O", 0.2841, 0.6122, 0.3198], ["P", 0.3107, 0.5966, 0.6776], ["Zr", 0.4095, 0.6818, 0.4522], ["O", 0.8079, 0.9951, 0.5818], ["O", 0.1782, 0.5943, 0.2321], ["O", 0.7906, 0.426, 0.5247], ["O", 0.6216, 0.5301, 0.2684], ["Zr", 0.813, 0.3377, 0.285], ["O", 0.607, 0.3775, 0.7755], ["O", 0.0202, 0.3291, 0.8498], ["O", 0.2873, 0.2985, 0.5133], ["P", 0.4884, 0.9911, 0.5152], ["O", 0.8146, 0.1627, 0.2572], ["O", 0.9837, 0.9257, 0.6021], ["O", 0.2639, 0.3041, 0.3653], ["P", 0.6456, 0.9899, 0.798], ["O", 0.3459, 0.87, 0.3108], ["O", 0.6501, 0.0658, 0.5108], ["O", 0.8016, 0.8873, 0.6648], ["O", 0.5338, 0.1827, 0.7124], ["O", 0.5358, 0.4575, 0.5426], ["P", 0.7437, 0.4135, 0.645], ["P", 0.0338, 0.4499, 0.4411], ["O", 0.7601, 0.6088, 0.4598], ["O", 0.1469, 0.0249, 0.4287], ["O", 0.9029, 0.8609, 0.3977], ["O", 0.403, 0.3151, 0.7171], ["O", 0.3529, 0.7637, 0.3944], ["O", 0.4919, 0.9121, 0.7771], ["O", 0.0249, 0.9198, 0.7455], ["O", 0.4209, 0.2893, 0.429], ["P", 0.9911, 0.4585, 0.8635], ["Zr", 0.711, 0.8619, 0.3713], ["Zr", 0.9337, 0.0307, 0.7233], ["O", 0.7063, 0.6638, 0.3535], ["P", 0.1055, 0.3316, 0.8028], ["P", 0.9196, 0.4176, 0.5399], ["O", 0.0209, 0.1952, 0.7744], ["O", 0.3424, 0.2011, 0.2786], ["O", 0.7975, 0.9522, 0.3029], ["O", 0.5215, 0.4143, 0.3519], ["Zr", 0.7546, 0.5292, 0.8276], ["O", 0.4164, 0.6549, 0.8219], ["O", 0.8877, 0.2965, 0.5756], ["O", 0.8775, 0.4293, 0.6682], ["O", 0.8754, 0.6738, 0.773], ["O", 0.1895, 0.588, 0.6464], ["O", 0.4779, 0.0104, 0.5732], ["O", 0.6558, 0.3302, 0.8732], ["O", 0.1686, 0.0037, 0.5357], ["O", 0.2035, 0.396, 0.2723], ["O", 0.3769, 0.9011, 0.6824], ["O", 0.0333, 0.5534, 0.5621], ["O", 0.4529, 0.6934, 0.6529], ["O", 0.9056, 0.4663, 0.8196], ["O", 0.6517, 0.2722, 0.6184], ["O", 0.0261, 0.4555, 0.3059], ["P", 0.8484, 0.0428, 0.256], ["O", 0.1847, 0.5486, 0.4497], ["O", 0.9987, 0.1976, 0.337], ["H", 0.6704, 0.89, 0.2136], ["H", 0.5559, 0.38, 0.2157], ["H", 0.3836, 0.9638, 0.2658], ["H", 0.9627, 0.5232, 0.2162], ["H", 0.6505, 0.2482, 0.8563], ["H", 0.8777, 0.6352, 0.9199], ["H", 0.7194, 0.3474, 0.9013], ["H", 0.3154, 0.421, 0.8326]]}, "definitions": "The barrier for holes is the channel's valence edge less the insulator's, and that for electrons is the insulator's conduction edge less the channel's. By our own rule, the glass's valence edge passes over one filled level for every 20 anions, which in oxides usually puts it 0.2 to 0.7 eV under the highest, and with nitrogen can put it further. Its conduction edge passes over up to as many empty levels that are spread over fewer than ten atoms.", "run_times": ["r²SCAN and HSE06 on the channel in our DFT code, 2 runs (3 to 12 atoms): 22 to 28 s each on 16 vCPUs (AMD EPYC, Intel Xeon).", "melt, quench and vibrations of the glass with PET-MAD, 6 runs (99 atoms): 1,820 to 2,513 s each on 4 vCPUs (AMD EPYC).", "r²SCAN relaxation of the glass in our DFT code, 6 runs (99 atoms): 142 to 941 s each on 16 vCPUs (AMD EPYC, Intel Xeon).", "levels of the glass in our DFT code, once with HSE06 and twice with dielectric-dependent PBE0, 6 runs (99 atoms): 174 to 318 s each on 16 vCPUs (AMD EPYC).", "melt and quench of the film with PET-MAD, 16 runs (134 atoms): 1,453 to 2,413 s each on 4 vCPUs (AMD EPYC, Intel Xeon).", "relaxation of the sheet on the film with PET-MAD and D3, 16 runs (170 atoms): 520 to 1,025 s each on 4 vCPUs (AMD EPYC).", "r²SCAN+rVV10 relaxation of the stack in our DFT code, 16 runs (170 atoms): 60 to 242 s each on 16 vCPUs (AMD EPYC, Intel Xeon)."]}